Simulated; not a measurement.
{"formula": "Ba4CaZr5O15", "space_group": "Cmmm", "property": "relaxed structure and formation energy", "method": {"name": "r²SCAN", "program": "dft", "known_error": "On oxides and halides in our tests, it missed measured formation enthalpies by 0.07 eV per atom and volumes by 1% on average. Its competing phases and elements may have used any of our builds. Put on one zero, their energies agreed within 0.13 meV per atom in nine of ten, but about one magnetic run in fifty ended in another state."}, "notes": ["A learned potential took the relaxation's first steps, and DFT finished it. No distortion of lower symmetry was looked for, except any that an order of spins or orbitals brings, so the crystal may be unstable against one.", "The hull is built from a list of measured and predicted phases of these elements, in the same method. Most of those were relaxed by a learned potential and then loosely by DFT, which in a few left the potential's cell as it was.", "In our tests the cohesive energies of 22 transition metals missed by 0.4 eV per atom on average, and a compound carries its elements' errors in proportion.", "A label such as Ba1 counts that element's sites, in the structure's order.", "The formation energy is relative to bcc Ba, fcc Ca, ω-Zr (lower in r²SCAN than its usual form) and O₂ molecules.", "The gap in r²SCAN is typically 20 to 30% too narrow, by our tests."], "caution": "Some of these results are doubtful; see the notes after them.", "values": {"formation_energy_eV_per_atom": -3.554, "energy_above_hull_meV_per_atom": 41, "cohesive_energy_eV_per_atom": 6.81, "band_gap_eV": 3.73, "density_g_per_cm3": 5.82, "volume_Å3_per_atom": 14.68, "magnetic_order": "none", "dimensions_of_bonding": 3, "is_polar": false, "nearest_neighbours_Å": {"Zr–O": 2.07, "Ca–O": 2.82, "Ba–O": 2.92}, "neighbours": {"Ba1 and Ba2": "12 O at 2.92 to 3.08 Å [BaO₁₂ cuboctahedron]", "Ca": "12 O (2 at 2.82, 8 at 2.93 and 2 at 2.96 Å) [CaO₁₂ cuboctahedron]", "Zr1, Zr2 and Zr3": "6 O at 2.07 to 2.11 Å [ZrO₆ octahedron]", "O1 and O5": "2 Zr at 2.07 to 2.09 Å (179 to 180° apart), 2 Ba at 2.92 to 2.97 Å and 2 Ca at 2.93 to 2.96 Å", "O2, O4 and O6": "2 Zr at 2.09 to 2.11 Å (179 to 180° apart) and 4 Ba at 2.96 to 2.98 Å", "O3": "2 Zr at 2.09 Å (176° apart), 1 Ca at 2.82 Å and 3 Ba (2 at 2.97 and 1 at 3.08 Å)"}, "shortest_distances_of_other_pairs_Å": {"Ca–Zr": 3.58, "Ba–Zr": 3.59}, "lowest_mixture_of_other_formulas": [{"formula": "BaZrO3", "space_group": "Pm-3m", "share_of_atoms": 0.8, "formation_energy_eV_per_atom": -3.596, "structure_is_from": "the Materials Project"}, {"formula": "CaZrO3", "space_group": "Pnma", "share_of_atoms": 0.2, "formation_energy_eV_per_atom": -3.595, "structure_is_from": "the Materials Project"}], "energy_above_that_mixture_meV_per_atom": 41}, "structure": {"cell": {"a": 5.928, "b": 29.563, "c": 4.187}, "sites": [["Ba", "4i", 0, 0.1998, 0], ["Ba", "4i", 0, 0.4012, 0], ["Ca", "2a", 0, 0, 0], ["Zr", "2c", 0.5, 0, 0.5], ["Zr", "4j", 0, 0.0982, 0.5], ["Zr", "4j", 0, 0.3005, 0.5], ["O", "2b", 0.5, 0, 0], ["O", "4f", 0.25, 0.25, 0.5], ["O", "4i", 0, 0.0955, 0], ["O", "4i", 0, 0.3002, 0], ["O", "8q", 0.247, 0.0487, 0.5], ["O", "8q", 0.2493, 0.1493, 0.5]], "relaxed_in": "r²SCAN", "before_relaxation": {"source": "a calculated one from the Alexandria database", "space_group": "Cmmm", "cell": {"a": 6.001, "b": 29.905, "c": 4.237}, "sites": [["Ba", "4i", 0, 0.1999, 0], ["Ba", "4i", 0, 0.4012, 0], ["Ca", "2a", 0, 0, 0], ["Zr", "2c", 0.5, 0, 0.5], ["Zr", "4j", 0, 0.0982, 0.5], ["Zr", "4j", 0, 0.3005, 0.5], ["O", "2b", 0.5, 0, 0], ["O", "4f", 0.25, 0.25, 0.5], ["O", "4i", 0, 0.095, 0], ["O", "4i", 0, 0.3003, 0], ["O", "8q", 0.2473, 0.0487, 0.5], ["O", "8q", 0.249, 0.1492, 0.5]]}}, "notes_on_the_results": {"notes": ["Through its 12 O, Ba1 shares faces with 6 Ba and 8 Zr, and corners with 11 Ba and 1 Ca. Through its 12 O, Ba2 shares faces with 4 Ba, 2 Ca and 8 Zr, and corners with 8 Ba and 4 Ca. Through its 12 O, Ca shares faces with 4 Ba, 2 Ca and 8 Zr, and corners with 10 Ba and 2 Ca. Through its 6 O, Zr1 shares faces with 4 Ba and 4 Ca, and corners with 6 Zr (Zr–O–Zr 179 to 180°). Through its 6 O, Zr2 shares faces with 6 Ba and 2 Ca, and corners with 6 Zr (Zr–O–Zr 176 to 179°). Through its 6 O, Zr3 shares faces with 8 Ba, and corners with 6 Zr (Zr–O–Zr 179 to 180°).", "Another structure of this formula, one from the Materials Project in space group I-42m, lies 12 meV per atom below the crystal. That structure has a formation energy of −3.567 eV per atom and 14.5 Å³ per atom, and is listed with 50 atoms in its primitive cell. On its own mesh of k-points, that structure's gap is 3.9 eV in r²SCAN.", "No moments survive from a start with parallel spins.", "Whether the band gap is direct is left open, since the calculated cell is nearly 5 copies of a smaller one, whose bands it folds together."]}, "run_times": {"relaxation_and_ground_state": ["The learned potential PET-MAD, first guess at the structure, which DFT may not use (25 atoms): 10 s on 4 vCPUs (AMD EPYC).", "r²SCAN single point, 2 runs (25 atoms): 37 s (30 k-points, spin-polarised) and 42 s (100 k-points) on 4 vCPUs (Intel Xeon).", "r²SCAN relaxation (25 atoms, 30 k-points, 4 steps): 8 s on 16 vCPUs (AMD EPYC).", "r²SCAN single point with band energies, 2 runs (25 atoms, 30 k-points): 17 s (bands at 25 k-points) and 20 s (bands at 48 k-points) on 16 vCPUs (Intel Xeon).", "r²SCAN single point with band energies, 3 runs (25 atoms, 30 k-points): from 13 s to 17 s (both of those: bands at 7 k-points) on 4 vCPUs (Intel Xeon), summing to 43 s.", "Together these used 21 vCPU-minutes."]}}